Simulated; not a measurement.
{"formula": "HfZrO4", "space_group": "I4_1/a", "property": "band gap", "method": {"name": "HSE06, without phonons or spin–orbit coupling, but for the values that name the coupling", "program": "dft"}, "notes": ["The change that spin–orbit coupling makes to the gap is from HSE06 made self-consistent with it.", "Coordinates of k are in the reciprocal axes of the conventional cell."], "values": {"band_gap_eV": 5.98, "gap_type": "indirect", "valence_top_at": "zone-boundary point k = (0, 0, 1)", "conduction_bottom_at": "Γ", "least_direct_gap_eV": 6.03, "least_direct_gap_at": "Γ", "band_gap_with_spin_orbit_eV": 5.98, "least_direct_gap_with_spin_orbit_eV": 6.03}, "structure": {"origin_choice": 2, "cell": {"a": 5.076, "c": 10.43}, "sites": [["Hf", "4a", 0, 0.25, 0.125], ["Zr", "4b", 0, 0.25, 0.625], ["O", "16f", 0.2486, -0.0012, 0.7768]], "relaxed_in": "r²SCAN", "starting_structure": "a calculated one from the Materials Project"}, "ground_state": {"method": "r²SCAN", "program": "dft", "energy_above_hull_meV_per_atom": 38, "band_gap_eV": 4.87, "band_gap_with_spin_orbit_eV": 4.87, "magnetic_order": "none"}, "notes_on_the_results": {"on_the_method": {"known_error": "In our tests on crystals other than halides to which it gave 4 to 6 eV, HSE06 missed 14 measured band gaps by 0.4 eV on average, nearly always too narrow, and 28 edges of absorption by as much, either way."}}, "run_times": {"this_property": ["HSE06 single point with band energies, 2 runs (12 atoms, bands at 1 k-point): 8 s (32 k-points) and 11 s (4×4×4 k-mesh) on 16 vCPUs (AMD EPYC).", "HSE06+SOC single point with band energies (12 atoms, 32 k-points, bands at 1 k-point): 71 s on 16 vCPUs (AMD EPYC).", "Together these used 24 vCPU-minutes."]}}